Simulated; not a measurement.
{"formula": "Na5NiO2S", "space_group": "P4/mmm", "property": "band gap and magnetic moments under pressure", "method": {"name": "r²SCAN, from cells of slightly less and more volume with the shape and atoms relaxed, at 0 K", "program": "dft", "known_error": "In our tests of r²SCAN on nine mostly stiff crystals without moments, the gap's dE/d ln V was on average 1.0 eV from the measured one and its dE/dP 7 meV per GPa, though a soft crystal's error per GPa can be many times that, and those tests say nothing of a magnet's slopes."}, "notes": ["The remaining notes are on the crystal's structure and ground state.", "r²SCAN can choose the wrong magnetic order, or give one to a crystal that really has none."], "caution": "Some of these results are doubtful; see the notes after them.", "structure": {"cell": {"a": 4.539, "c": 8.017}, "sites": [["Na", "1a", 0, 0, 0], ["Na", "4i", 0, 0.5, 0.2447], ["Ni", "1b", 0, 0, 0.5], ["O", "2g", 0, 0, 0.2808], ["S", "1c", 0.5, 0.5, 0]], "relaxed_in": "r²SCAN", "starting_structure": "a measured one from the Crystallography Open Database"}, "values": {"gap_slope_with_pressure_meV_per_GPa": -7.9, "gap_slope_with_log_volume_eV": 0.32, "least_direct_gap_slope_with_log_volume_eV": 0.26, "log_moment_slope_with_log_volume": 0.12, "hydrostatic_bulk_modulus_GPa": 40.5}, "ground_state": {"method": "r²SCAN", "program": "dft", "energy_above_hull_meV_per_atom": 19, "band_gap_eV": 0.97, "magnetic_order": "antiferromagnetic"}, "notes_on_the_results": {"notes": ["With 2% less and more volume (steps of 0.02 in ln V), and the shape and atoms relaxed, in the same magnetic order, the pressure changes by +0.85 and −0.77 GPa, which is a bulk modulus of 40.5 GPa. Each 1% of volume changes a by 0.40% and c by 0.20%.", "The r²SCAN gap changes by −7 meV when squeezed and by +6 meV when stretched, so dE/d ln V is 0.32 eV and dE/dP is −7.9 meV per GPa.", "The least direct gap changes by −5 meV when squeezed and by +5 meV when stretched, so its dE/d ln V is 0.26 eV and its dE/dP is −6.4 meV per GPa.", "The integral of the spin density's size, which is 0.14 μB per atom, changes by −0.23% when squeezed and by +0.24% when stretched, so d ln m/d ln V is 0.12.", "Its elastic constants didn't settle whether the structure is mechanically stable, and these results are for it with its symmetry kept.", "A slope of under 1 eV in the volume is within the method's error, so even its sign is unsure.", "The remaining notes are on the crystal's structure and ground state.", "In its magnetic order, a distortion shifts atoms by up to 0.03 Å, which is averaged out in the structure that is given.", "Without a U, the gap in r²SCAN of a compound with moments on an open d shell can be several times too narrow."]}, "run_times": {"this_property": ["r²SCAN relaxation in a fixed cell, 6 runs (18 atoms, 112 k-points, spin-polarised): from 12 s (1 step) to 21 s (4 steps) on 16 vCPUs (AMD EPYC), summing to 98 s.", "r²SCAN single point with band energies, 3 runs (18 atoms, 112 k-points, spin-polarised): from 16 s to 18 s (both of those: bands at 31 k-points) on 16 vCPUs (AMD EPYC), summing to 50 s.", "Together these used 39 vCPU-minutes."]}}